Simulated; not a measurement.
{"formula": "Li2SnSe3", "space_group": "Cc", "property": "surface energy and band edges", "of": {"face": "(0 0 1)", "terminations": ["Li, with LiSn at 0.20 Å beneath it as cut", "2 Se, with Se at 0.12 Å beneath it as cut"]}, "method": {"name": "r²SCAN+rVV10 on a slab", "program": "dft"}, "notes": ["The cut breaks 4.4 Li–Se (2.49 to 2.52 Å) and 2.2 Sn–Se (2.62 Å) bonds per nm², for the two new faces together.", "The slab's two sides differ, so its energy and stress are their means, and any pair of numbers is in the order of the terminations.", "The slab is bare and stoichiometric. A learned potential (PET-OMat) chose its cut.", "The values leave out spin–orbit coupling.", "The remaining notes are on the crystal's structure and ground state.", "The gap in r²SCAN+rVV10 is typically 20 to 30% too narrow, by our tests."], "caution": "Some of these results are doubtful; see the notes after them.", "values": {"mean_surface_energy_J_per_m2": null, "ionisation_energy_eV": null, "electron_affinity_eV": null}, "structure": {"cell": {"a": 12.522, "b": 7.21, "c": 7.826, "beta": 120.98}, "sites": [["Li", "4a", 0, 0.0658, 0], ["Li", "4a", 0.1739, 0.4123, 0.5264], ["Sn", "4a", 0.3172, 0.0852, -0.0068], ["Se", "4a", 0.1235, 0.0972, 0.3746], ["Se", "4a", 0.2921, 0.4174, 0.897], ["Se", "4a", 0.4575, 0.0797, 0.3828]], "relaxed_in": "r²SCAN+rVV10", "starting_structure": "a measured one from the Crystallography Open Database", "slab": {"atoms": 36, "thickness_A": 20.1, "surface_cell": {"a": 7.21, "b": 7.22, "gamma": 119.9}}}, "ground_state": {"method": "r²SCAN+rVV10", "program": "dft", "energy_above_hull_meV_per_atom": 0, "magnetic_order": "none"}, "notes_on_the_results": {"notes": ["As cut, the slab has an electric field inside, from a polar cut or from charge that passes between its sides, and it wasn't relaxed. Another termination of this face needn't have one. Such a field tilts a slab's levels, and makes its energy depend on its thickness. So its figures are unreliable, and none is given as a value."], "on_the_method": {"known_error": "None applies, since it gives no value."}}, "run_times": {"this_property": ["The learned potential PET-OMat, first guess at the structure, which DFT may not use (12 atoms): 10 s on 4 vCPUs (Intel Xeon).", "The learned potential PET-OMat, screening and relaxations of candidate slabs, 6 runs (at most 128 atoms): from 67 s (1 face) to 5.7 min (14 faces) on 16 vCPUs (AMD EPYC), summing to 12 min.", "r²SCAN+rVV10 single point, 37 runs: from 9 s (24 atoms, 24 k-points) to 4.2 min (72 atoms, 35 k-points, cell with vacuum) on 16 vCPUs, summing to 45 min.", "r²SCAN+rVV10 single point, 9 runs: from 17 s (12 atoms, 45 k-points) to 45 s (24 atoms, 30 k-points) on 4 vCPUs, summing to 3.5 min.", "r²SCAN+rVV10 relaxation in a fixed cell, 4 runs (9 k-points, cell with vacuum): from 26 s (24 atoms, 6 steps) to 61 s (36 atoms, 10 steps) on 16 vCPUs (AMD EPYC), summing to 2.5 min.", "r²SCAN+rVV10 single point with band energies, 2 runs (36 atoms, 9 k-points, bands at 20 k-points, cell with vacuum): 42 to 43 s each on 16 vCPUs (AMD EPYC).", "r²SCAN+rVV10 single point with band energies, 2 runs (12 atoms, bands at 1 k-point): 13 s (3×3×3 k-mesh) and 15 s (36 k-points) on 4 vCPUs (AMD EPYC).", "HSE06 single point, 3 runs: from 23 s (12 atoms, 36 k-points) to 36 s (24 atoms, 4 k-points, cell with vacuum) on 16 vCPUs (AMD EPYC), summing to 89 s.", "Together these used 17 vCPU-hours.", "These runs were for 13 cuts of its faces together."]}}